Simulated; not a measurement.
{"material": "CuAu(101) on Ta-ended Ta₂N(10−11) (ε-Fe₂N structure)", "family": "metal films on conducting carbides and nitrides", "design": {"metal": "CuAu(101)", "substrate": "Ta2N(10-11):Ta"}, "interface": "CuAu(101) on Ta-ended Ta₂N(10−11) (ε-Fe₂N structure)", "metal_structure": "L1₀", "model": "A clean film on a clean face, at 0 K. It is strained to a common cell with at least six of its atoms to a layer, and never to a smaller one or a multiple of that, even where the two lattices match, so it usually meets the face at many different sites. The work of adhesion is the work to part them, or twice the metal's surface energy if that is less. The contact angle follows from it by the Young–Dupré equation.", "method": "r²SCAN+rVV10 with PAW at 450 eV, in the DFT code. The learned potential PET-MAD searched for the face's reconstruction and the film's placing, and DFT relaxed the lowest that it found, with the ceramic's lower half held and the film's outer layers rigid. There is no dipole correction. Each material's crystal and surface energy, and an insulator's band edges, were calculated once beforehand, and aren't among this design's timed runs.", "check_against_measurements": {"summary": "The work of adhesion was compared with published wetting, mostly read at second hand (Samsonov 1980, Xiao 1996, Nicholas 1998, Frage 2002, and others). Nearly all is of liquid drops, whose works were divided by 0.78, the median ratio of the liquids' measured tensions to the calculated surface energies. Only six pairs on these crystals were scored, too few for a verdict. Changes between Ag, Cu, Co and Ni on TiN were 0.89 J/m² off, against 1.68 for predicting none. The one change of substrate was 2.7 J/m² off, against a single doubtful angle for Co on ZrN, so the least change is supported only for a change of metal. On TiN and TiC, Ag, Cu, Co and Sn came out 0.5 to 1.2 J/m² too high. Pairs that reacted in the laboratory or were disputed were left out, though some are allowed here, such as Co on TiC. The angle was not scored, and the height is unchecked. Those six are all on the rock salt structure. Two that were found later, Cu on Mo₂C and Ag on Ti₂SnC, were missed by 0.1 and 0.2 J/m². The second was calculated to wet fully, so its value is just twice silver's surface energy. The other structures are unchecked, as are films of Sb, Bi and compounds.", "properties": {"work of adhesion": {"bar": "missed, with an error in a change of 1.30 J/m² where at most 0.45 was allowed, on 4 independent changes where 8 were needed", "least_change_taken_as_resolved": "1.5 J/m²"}}}, "warnings": ["This face's ending names its highest atoms, or an ionic crystal's highest cation, which needn't make up its whole outer plane.", "The film is perfectly ordered, and none of its elements is let gather at a face. Its contact angle is only formal."], "work_of_adhesion_J_per_m2": 2.81, "work_to_part_J_per_m2": 3.76, "work_to_part_before_sides_relax_J_per_m2": 4.7, "work_to_part_by_PET_MAD_J_per_m2": 3.08, "given_back_as_sides_relax_J_per_m2": {"film": 0.73, "ceramic": 0.21}, "contact_angle_degrees": 0, "metal_surface_energy_J_per_m2": 1.41, "ceramic_surface_energy_mean_of_both_faces_J_per_m2": 3.28, "first_layer_above_highest_ceramic_atom_angstrom": 1.64, "first_layer_to_nearest_ceramic_atom": {"Au–Ta": {"least_angstrom": 2.55, "mean_angstrom": 2.69, "film_atoms": 8, "film_atoms_near_the_least": 8, "near_means_within_angstrom": 0.35}, "Au–N": {"least_angstrom": 2.95, "mean_angstrom": 3.67, "film_atoms": 8, "film_atoms_near_the_least": 1, "near_means_within_angstrom": 0.35}, "Cu–Ta": {"least_angstrom": 2.54, "mean_angstrom": 2.63, "film_atoms": 8, "film_atoms_near_the_least": 8, "near_means_within_angstrom": 0.35}, "Cu–N": {"least_angstrom": 2.64, "mean_angstrom": 3.51, "film_atoms": 8, "film_atoms_near_the_least": 1, "near_means_within_angstrom": 0.35}}, "in_the_top_angstrom_of_a_cell_of_the_bare_face": "3 Ta", "area_angstrom2": 106.4, "film_principal_strains": [0.0603, -0.0284], "angle_as_laid_between_film_shortest_in_plane_bond_and_face_shortest_repeat_degrees": 0.0, "k_mesh": [5, 2, 1], "crystals": ["Ta₂N is indexed in P-31m, with a = 5.279 Å, c = 4.921 Å, as DFT relaxed it. It started from the Materials Project's entry mp-1079438, which PET-MAD relaxed first.", "CuAu is indexed in P4/mmm, with a = 2.845 Å, c = 3.533 Å, as DFT relaxed it. It started from the Crystallography Open Database's entry 9004223, which PET-MAD relaxed first."], "structure_relaxed_by_PET_MAD": {"cell_angstrom": [[1.931, -4.913, 0.0], [17.789, 9.826, 0.0], [0.0, 0.0, 28.628]], "elements": ["Ta", "Ta", "Ta", "Ta", "Ta", "Ta", "Ta", "Ta", "Ta", "N", "N", "N", "Ta", "Ta", "Ta", "N", "N", "N", "Ta", "Ta", "Ta", "N", "N", "N", "Ta", "Ta", "Ta", "Ta", "Ta", "Ta", "Ta", "Ta", "Ta", "Ta", "Ta", "Ta", "N", "N", "N", "Ta", "Ta", "Ta", "N", "N", "N", "Ta", "Ta", "Ta", "N", "N", "N", "Ta", "Ta", "Ta", "Ta", "Ta", "Ta", "Ta", "Ta", "Ta", "Ta", "Ta", "Ta", "N", "N", "N", "Ta", "Ta", "Ta", "N", "N", "N", "Ta", "Ta", "Ta", "N", "N", "N", "Ta", "Ta", "Ta", "Cu", "Cu", "Cu", "Cu", "Cu", "Cu", "Cu", "Cu", "Au", "Au", "Au", "Au", "Au", "Au", "Au", "Au", "Cu", "Cu", "Cu", "Cu", "Cu", "Cu", "Cu", "Cu", "Au", "Au", "Au", "Au", "Au", "Au", "Au", "Au", "Cu", "Cu", "Cu", "Cu", "Cu", "Cu", "Cu", "Cu", "Au", "Au", "Au", "Au", "Au", "Au", "Au", "Au", "Cu", "Cu", "Cu", "Cu", "Cu", "Cu", "Cu", "Cu", "Au", "Au", "Au", "Au", "Au", "Au", "Au", "Au"], "positions_angstrom": [[12.726, 3.026, 14.64], [17.394, 8.056, 14.58], [7.008, -1.59, 14.569], [9.817, 2.846, 14.216], [14.744, 7.586, 14.122], [4.284, -2.15, 14.142], [7.406, 1.127, 13.923], [12.608, 5.773, 13.673], [1.992, -3.875, 13.902], [9.415, 0.96, 13.336], [14.673, 5.732, 13.263], [2.154, 0.871, 13.368], [11.514, 0.784, 13.119], [16.76, 5.63, 13.038], [4.288, 0.79, 13.086], [13.043, 2.216, 12.755], [18.256, 7.151, 12.877], [5.814, 2.269, 12.899], [7.237, 3.889, 12.664], [14.443, 3.814, 12.502], [1.874, -1.053, 12.635], [9.382, 3.715, 12.285], [16.562, 3.676, 12.216], [4.037, -1.2, 12.262], [11.536, 3.561, 11.952], [16.766, 8.461, 11.929], [6.222, -1.337, 11.943], [9.153, 1.772, 11.384], [14.455, 6.657, 11.337], [3.847, -3.158, 11.386], [13.484, 1.494, 10.864], [18.783, 6.42, 10.936], [6.29, 1.526, 10.953], [9.183, 4.567, 10.294], [16.404, 4.556, 10.232], [3.898, -0.343, 10.285], [11.331, 4.453, 9.996], [18.548, 4.453, 9.996], [6.046, -0.46, 9.996], [8.183, -0.565, 9.728], [13.469, 4.348, 9.728], [0.966, -0.565, 9.728], [9.654, 0.958, 9.438], [14.94, 5.871, 9.438], [2.437, 0.958, 9.438], [11.115, 2.492, 9.107], [16.401, 7.405, 9.107], [5.829, -2.422, 9.107], [13.24, 2.412, 8.883], [18.526, 7.325, 8.883], [6.024, 2.412, 8.883], [8.162, 2.275, 8.646], [13.448, 7.188, 8.646], [2.876, -2.638, 8.646], [11.168, 5.369, 8.083], [18.385, 5.369, 8.083], [5.882, 0.456, 8.083], [9.98, 0.173, 7.452], [15.266, 5.086, 7.452], [2.764, 0.173, 7.452], [13.033, 3.26, 6.89], [18.319, 8.173, 6.89], [7.748, -1.654, 6.89], [7.951, 3.155, 6.614], [15.168, 3.155, 6.614], [2.665, -1.759, 6.614], [10.087, 3.144, 6.505], [15.373, 8.058, 6.505], [4.801, -1.769, 6.505], [11.641, 4.616, 6.042], [18.858, 4.616, 6.042], [6.356, -0.297, 6.042], [7.845, 1.229, 5.957], [13.131, 6.143, 5.957], [2.559, -3.684, 5.957], [9.898, 1.328, 5.5], [15.183, 6.242, 5.5], [2.681, 1.328, 5.5], [11.942, 1.009, 5.64], [17.228, 5.922, 5.64], [4.726, 1.009, 5.64], [8.911, 2.08, 16.501], [25.365, 9.788, 16.626], [10.937, 5.102, 15.688], [14.752, 2.34, 16.222], [18.434, 7.03, 16.713], [17.282, 5.128, 15.533], [19.857, 8.958, 15.391], [23.494, 7.326, 16.639], [11.405, 2.27, 16.714], [10.153, -0.337, 15.734], [13.754, 4.837, 16.381], [15.599, 7.2, 16.643], [21.012, 6.964, 16.552], [19.51, 4.65, 16.759], [22.763, 9.91, 15.719], [24.225, 12.174, 16.634], [10.879, 1.09, 18.837], [27.113, 8.719, 18.592], [12.751, 3.654, 18.64], [14.419, 6.001, 18.732], [19.925, 6.033, 18.86], [18.25, 3.513, 18.818], [21.78, 8.477, 18.635], [23.29, 10.811, 18.645], [10.019, 3.658, 18.692], [25.963, 11.081, 18.821], [13.604, 1.167, 18.51], [15.442, 3.557, 18.539], [19.085, 8.487, 18.777], [17.144, 5.902, 18.685], [22.612, 5.956, 18.698], [24.419, 8.471, 18.762], [8.96, 2.492, 20.912], [25.008, 9.862, 20.912], [12.632, 0.036, 20.912], [14.373, 2.492, 20.912], [17.854, 7.406, 20.912], [16.113, 4.949, 20.912], [21.526, 4.949, 20.912], [23.267, 7.406, 20.912], [11.666, 2.493, 20.912], [9.926, 0.036, 20.912], [13.407, 4.949, 20.912], [17.079, 2.493, 20.912], [20.561, 7.406, 20.912], [18.82, 4.949, 20.912], [22.302, 9.862, 20.912], [25.973, 7.406, 20.912], [10.405, 1.526, 23.128], [26.452, 8.896, 23.128], [12.146, 3.983, 23.128], [15.817, 1.526, 23.128], [19.299, 6.439, 23.128], [17.558, 3.983, 23.128], [21.04, 8.896, 23.128], [24.711, 6.439, 23.128], [11.37, -0.93, 23.128], [25.487, 11.352, 23.128], [13.111, 1.526, 23.128], [14.852, 3.983, 23.128], [20.264, 3.983, 23.128], [16.593, 6.439, 23.128], [22.005, 6.439, 23.128], [23.746, 8.896, 23.128]]}, "structure_relaxed_by_DFT": {"cell_angstrom": [[1.931, -4.913, 0.0], [17.789, 9.826, 0.0], [0.0, 0.0, 28.628]], "elements": ["Ta", "Ta", "Ta", "Ta", "Ta", "Ta", "Ta", "Ta", "Ta", "N", "N", "N", "Ta", "Ta", "Ta", "N", "N", "N", "Ta", "Ta", "Ta", "N", "N", "N", "Ta", "Ta", "Ta", "Ta", "Ta", "Ta", "Ta", "Ta", "Ta", "Ta", "Ta", "Ta", "N", "N", "N", "Ta", "Ta", "Ta", "N", "N", "N", "Ta", "Ta", "Ta", "N", "N", "N", "Ta", "Ta", "Ta", "Ta", "Ta", "Ta", "Ta", "Ta", "Ta", "Ta", "Ta", "Ta", "N", "N", "N", "Ta", "Ta", "Ta", "N", "N", "N", "Ta", "Ta", "Ta", "N", "N", "N", "Ta", "Ta", "Ta", "Cu", "Cu", "Cu", "Cu", "Cu", "Cu", "Cu", "Cu", "Au", "Au", "Au", "Au", "Au", "Au", "Au", "Au", "Cu", "Cu", "Cu", "Cu", "Cu", "Cu", "Cu", "Cu", "Au", "Au", "Au", "Au", "Au", "Au", "Au", "Au", "Cu", "Cu", "Cu", "Cu", "Cu", "Cu", "Cu", "Cu", "Au", "Au", "Au", "Au", "Au", "Au", "Au", "Au", "Cu", "Cu", "Cu", "Cu", "Cu", "Cu", "Cu", "Cu", "Au", "Au", "Au", "Au", "Au", "Au", "Au", "Au"], "positions_angstrom": [[12.688, 3.077, 14.585], [17.479, 8.039, 14.566], [7.06, -1.618, 14.541], [9.815, 2.824, 14.17], [14.812, 7.663, 14.078], [4.339, -2.12, 14.121], [7.432, 1.077, 13.884], [12.656, 5.848, 13.663], [2.028, -3.869, 13.866], [9.429, 0.924, 13.321], [14.695, 5.768, 13.259], [2.159, 0.895, 13.32], [11.548, 0.759, 13.109], [16.777, 5.68, 12.982], [4.282, 0.792, 13.07], [13.047, 2.23, 12.756], [18.289, 7.157, 12.846], [5.818, 2.242, 12.884], [7.246, 3.869, 12.576], [14.46, 3.848, 12.435], [1.918, -1.064, 12.575], [9.377, 3.706, 12.263], [16.586, 3.708, 12.19], [4.062, -1.195, 12.237], [11.54, 3.576, 11.916], [16.803, 8.517, 11.912], [6.231, -1.305, 11.921], [9.195, 1.761, 11.374], [14.463, 6.676, 11.322], [3.872, -3.163, 11.368], [13.488, 1.505, 10.864], [18.792, 6.438, 10.905], [6.297, 1.529, 10.928], [9.183, 4.56, 10.267], [16.409, 4.562, 10.214], [3.894, -0.346, 10.259], [11.331, 4.453, 9.996], [18.548, 4.453, 9.996], [6.046, -0.46, 9.996], [8.183, -0.565, 9.728], [13.469, 4.348, 9.728], [0.966, -0.565, 9.728], [9.654, 0.958, 9.438], [14.94, 5.871, 9.438], [2.437, 0.958, 9.438], [11.115, 2.492, 9.107], [16.401, 7.405, 9.107], [5.829, -2.422, 9.107], [13.24, 2.412, 8.883], [18.526, 7.325, 8.883], [6.024, 2.412, 8.883], [8.162, 2.275, 8.646], [13.448, 7.188, 8.646], [2.876, -2.638, 8.646], [11.168, 5.369, 8.083], [18.385, 5.369, 8.083], [5.882, 0.456, 8.083], [9.98, 0.173, 7.452], [15.266, 5.086, 7.452], [2.764, 0.173, 7.452], [13.033, 3.26, 6.89], [18.319, 8.173, 6.89], [7.748, -1.654, 6.89], [7.951, 3.155, 6.614], [15.168, 3.155, 6.614], [2.665, -1.759, 6.614], [10.087, 3.144, 6.505], [15.373, 8.058, 6.505], [4.801, -1.769, 6.505], [11.641, 4.616, 6.042], [18.858, 4.616, 6.042], [6.356, -0.297, 6.042], [7.845, 1.229, 5.957], [13.131, 6.143, 5.957], [2.559, -3.684, 5.957], [9.898, 1.328, 5.5], [15.183, 6.242, 5.5], [2.681, 1.328, 5.5], [11.942, 1.009, 5.64], [17.228, 5.922, 5.64], [4.726, 1.009, 5.64], [8.988, 2.07, 16.479], [25.442, 9.799, 16.532], [10.955, 5.133, 15.601], [14.793, 2.255, 16.092], [18.468, 7.004, 16.669], [17.378, 5.17, 15.407], [19.936, 9.059, 15.366], [23.509, 7.274, 16.542], [11.477, 2.318, 16.698], [10.286, -0.314, 15.853], [13.858, 4.778, 16.346], [15.625, 7.147, 16.598], [21.008, 6.91, 16.447], [19.495, 4.606, 16.729], [22.797, 9.907, 15.711], [24.289, 12.171, 16.567], [10.86, 1.056, 18.736], [27.115, 8.772, 18.475], [12.768, 3.681, 18.594], [14.467, 5.95, 18.664], [19.952, 6.021, 18.775], [18.287, 3.464, 18.748], [21.8, 8.525, 18.472], [23.261, 10.811, 18.542], [9.998, 3.641, 18.62], [25.909, 11.109, 18.746], [13.588, 1.178, 18.414], [15.45, 3.492, 18.439], [19.128, 8.482, 18.68], [17.182, 5.858, 18.606], [22.594, 5.998, 18.612], [24.423, 8.484, 18.639], [8.908, 2.528, 20.792], [24.956, 9.898, 20.792], [12.58, 0.071, 20.792], [14.321, 2.528, 20.792], [17.803, 7.441, 20.792], [16.062, 4.985, 20.792], [21.474, 4.985, 20.792], [23.215, 7.441, 20.792], [11.615, 2.528, 20.792], [9.874, 0.072, 20.792], [13.356, 4.985, 20.792], [17.027, 2.528, 20.792], [20.509, 7.441, 20.792], [18.768, 4.985, 20.792], [22.25, 9.898, 20.792], [25.921, 7.441, 20.792], [10.353, 1.562, 23.008], [26.4, 8.931, 23.008], [12.094, 4.018, 23.008], [15.765, 1.562, 23.008], [19.247, 6.475, 23.008], [17.506, 4.018, 23.008], [20.988, 8.931, 23.008], [24.66, 6.475, 23.008], [11.318, -0.895, 23.008], [25.435, 11.388, 23.008], [13.059, 1.562, 23.008], [14.8, 4.018, 23.008], [20.213, 4.018, 23.008], [16.541, 6.475, 23.008], [21.953, 6.475, 23.008], [23.694, 8.931, 23.008]]}, "work_of_adhesion_is_capped": "The calculated work to part is larger than the metal's own work of cohesion, so the work of adhesion is the latter. The work to part is the interface's, and a margin of under about 0.1 J/m² doesn't settle which would break first.", "run_times": ["search of a film's placings with PET-MAD (145 atoms): 150 s on 16 vCPUs (AMD EPYC).", "r²SCAN+rVV10 relaxation of a slab, 5 runs (64 to 145 atoms): 74 to 2,396 s each on 16 vCPUs (AMD EPYC)."]}